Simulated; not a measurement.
{"formula": "Sr2Rh4Sb3As", "space_group": "P-4m2", "property": "electric field gradients and quadrupole couplings", "method": {"name": "r²SCAN", "program": "dft", "known_error": "In our tests on 74 crystals, none a known magnet or with a U, 83 quadrupole couplings lay typically 10% from the measured ones, but small ones can be far off, and in four salts with nearly degenerate d orbitals Fe's Mössbauer splittings were mostly 1.6 to 3 times too large."}, "notes": ["The gradients are for atoms at rest. Vzz is the tensor's principal value of largest size. A coupling is the size of eQVzz/h, for the isotope's tabulated quadrupole moment Q (Stone, IAEA, INDC(NDS)-0833, 2021). A site's number counts its element's sites in the structure's order.", "Spin–orbit coupling is left out, which can move the gradients at and beside Sb. In our tests it moved some heavy elements' by next to nothing, and Bi's in Bi₂Se₃ by over half.", "The gradients are those of the magnetic state, whose order, uneven filling of the orbitals or slight distortion can give a site a gradient or an asymmetry that the structure's symmetry forbids. Where it makes a site's atoms differ, the largest is given. An NQR line leaves out the hyperfine field of that order, which would split it."], "caution": "The crystal's structure or ground state is in some doubt; see the notes after the results.", "values": {"sites": {"Sr": {"Vzz_1e21_V_per_m2": -0.66, "asymmetry": 0.37, "isotope": "87Sr", "quadrupole_coupling_size_MHz": 4.86, "highest_NQR_line_MHz": 0.8}, "Rh1": {"Vzz_1e21_V_per_m2": -2.02, "asymmetry": 0.0}, "Rh2": {"Vzz_1e21_V_per_m2": -1.95, "asymmetry": 0.0}, "Rh3": {"Vzz_1e21_V_per_m2": -3.81, "asymmetry": 0.21}, "Sb1": {"Vzz_1e21_V_per_m2": -18.2, "asymmetry": 0.0, "isotope": "121Sb", "quadrupole_coupling_size_MHz": 239, "highest_NQR_line_MHz": 71.8}, "Sb2": {"Vzz_1e21_V_per_m2": -2.75, "asymmetry": 0.12, "isotope": "121Sb", "quadrupole_coupling_size_MHz": 36.2, "highest_NQR_line_MHz": 10.8}, "As": {"Vzz_1e21_V_per_m2": -11.1, "asymmetry": 0.0, "Vzz_axis": "along c", "isotope": "75As", "quadrupole_coupling_size_MHz": 83.2, "highest_NQR_line_MHz": 41.6}}}, "structure": {"cell": {"a": 4.537, "c": 10.393}, "sites": [["Sr", "2g", 0, 0.5, 0.2577], ["Rh", "1a", 0, 0, 0], ["Rh", "1b", 0.5, 0.5, 0], ["Rh", "2g", 0, 0.5, 0.6147], ["Sb", "1c", 0.5, 0.5, 0.5], ["Sb", "2g", 0, 0.5, 0.8688], ["As", "1d", 0, 0, 0.5]], "relaxed_in": "r²SCAN", "starting_structure": "a calculated one from the Alexandria database"}, "ground_state": {"method": "r²SCAN", "program": "dft", "energy_above_hull_meV_per_atom": 23, "magnetic_order": "antiferromagnetic", "kind_of_order_is_decided_in_this_method": false}, "notes_on_the_results": {"notes": ["By Löwdin's projections, As's p orbital along the axis of Vzz holds 1.30 electrons, and the two across it 1.10 each on average. These counts move charge from anions to cations, so they compare only between sites with like neighbours, and to about 0.03 electron. In our tests an imbalance of under 0.2 electron followed the gradient poorly.", "At Sr, Rh1, Rh2, Rh3, Sb1 and Sb2, a coarser mesh of k-points may change the gradient by up to a quarter, or by 0.04 × 10²¹ V/m² where it is small.", "The remaining notes are on the crystal's structure and ground state.", "The magnetic order is undecided, since the lowest states are too close to rank with confidence. DFT often gives a metal weak moments that the real one lacks, so this one's may not be real."]}, "run_times": {"this_property": ["r²SCAN single point with electric field gradients, 2 runs (20 atoms, spin-polarised): 66 s (256 k-points) and 1.7 min (484 k-points) on 16 vCPUs (AMD EPYC).", "r²SCAN single point (20 atoms, 256 k-points, spin-polarised): 89 s on 16 vCPUs (AMD EPYC).", "Together these used 69 vCPU-minutes."]}}